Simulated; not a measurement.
{"film": "amorphous In–Ga–Zn oxide (In:Ga:Zn = 2:2:1)", "defect": "one added H", "method": "Plane-wave PAW DFT in VASP 6.6.1, with the potentials In_d, Ga_d_GW, Zn, O and H, at 450 eV, in a periodic amorphous cell of about 72 metal atoms, made self-consistent at the one k-point (¼, ¼, ¼). Each run begins with a rough one in PBEsol, which in a charged cell gives a BRMIX warning, as it starts from neutral atoms. Every run is a single point at a structure that r²SCAN relaxed in our DFT code, in a cell that a learned potential had quenched. A defect's structure is a minimum from a search about one site. It needn't be the lowest there, nor its charge the stable one. The cell has one defect for about 100 O, and a uniform background cancels any charge. Its O are matched to the perfect film's by the least movement, which also names any vacant site, and a distance from the defect is from the nearest of that site and its H. r²SCAN and LAK are meta-GGAs, and HSE06 is a screened hybrid. A quadrupole coupling, as NMR sees it, is C_Q = eQV_zz/h, where V_zz is the largest principal value in size of the electric field gradient at the nucleus, with the atoms at rest and no spin. η is that tensor's asymmetry, from 0 to 1, and near 1 the sign of C_Q means little. Q is 2.85783 for ²H, −25.58 for ¹⁷O, 772 for ¹¹⁵In, 107 for ⁷¹Ga and 122 for ⁶⁷Zn, in mb (Pyykkö, Mol. Phys. 116, 1328, 2018), the last good to 8%. The cores are frozen, so their polarisation is left out. The atoms described are any H, any hydroxyl's O, the nearest metal to any H on metal and, where electrons are trapped, the nearby metal or pair of metals whose spheres gain most s electrons in r²SCAN. Beside an H, those must also match the metals that hold the electrons in our DFT code. If that leaves no O or no metal, the most changed one is added, which is that within 4 Å whose 1s level the defect moves most, up or down. In, Ga and Zn count as bonded to O within 2.65, 2.35 and 2.5 Å, and to H within 2.45, 2.2 and 2.25, and H to O within 1.3.", "film's_making": "The film is modelled by 8 cubic, periodic and stoichiometric cells of 168 atoms, with no surface and no hydrogen of their own. A learned potential cooled each from a melt, at 10 K/ps from 1,900 to 700 K, at no pressure. r²SCAN relaxed the cells to zero pressure, though a cube keeps a shear stress of about 1 GPa, and aged them: it put a vacancy (neutral, and +2) or a proton at each O, or a hydride beside each metal atom, relaxed, undid that and relaxed again, and kept any form that was over 0.04 eV lower with no O–O or metal–metal bond. A wider search can still find lower ones. A sputtered or ALD film isn't made so, and its structure may differ.", "known_errors": "Against PySCF's r²SCAN with all electrons in 11 small molecules, the gradients at In, Ga and Zn were on average 10 to 12% too small with the usual potentials, and 2 to 4% with semicore ones, which free the next s and p shells. With either they were about 4% too small at O, and 3% too large at H. In four cells of amorphous InGaZnO₄, semicore potentials raised In's by 10%, Ga's by 9% and Zn's by 4%. No value here is corrected for that. In five defects' cells with the usual potentials, a cutoff of 600 eV or four k-points moved an element's in r²SCAN by under 1% on average. No larger cell was tried, and no second code has repeated a film.", "lab_check": "Against seven measured couplings of Zn, Ga and O in crystalline oxides and hydroxides, r²SCAN's median miss was 20%, which misses our bar of 15%, LAK's 20% and HSE06's 18%. r²SCAN's were 20 to 26% too small at three Ga, 43% at the one Zn, and up to 17% too large at three O. With semicore potentials, which we tried afterwards, its median miss was 18%. We found none at In or H, or in a film.", "series": "Quadrupole couplings: added H atoms in amorphous In–Ga–Zn oxide (In:Ga:Zn = 2:2:1)", "cell": {"name": "cell 3, site 164", "atoms_with_no_defect": "In28 Ga28 Zn14 O98", "side_Å": 12.84, "film's_density_g/cm³": 5.88}, "charge": "+1", "hydrogen_is": "a hydroxyl", "atoms_within_4_Å_of_the_defect_or_described_below,_by_their_numbers_in_this_cell,_xyz_in_Å": "H 168: 0.00 0.00 0.00; O 164: -0.34 -0.53 -0.75; O 138: 0.02 1.74 1.07; Zn 69: 0.87 0.11 -2.21; Zn 64: -1.81 1.53 0.55; In 11: -1.41 -2.30 -0.05; O 157: 2.09 1.25 -1.29; O 148: 2.34 -0.12 2.06; O 125: -3.13 0.13 0.35; O 122: -1.77 -1.73 2.00; In 18: 3.23 1.04 0.50; Ga 43: 0.89 3.29 0.59; In 5: 1.20 1.37 2.99; O 117: -1.17 2.95 -1.58; O 167: 2.63 -2.54 0.49; O 87: -0.14 -3.39 -1.49; O 83: -0.11 1.42 -3.47; Ga 46: -1.85 1.76 -2.81; O 93: 1.23 -1.43 -3.38; O 84: -2.38 1.63 2.62; O 121: 2.43 2.69 1.49", "nuclei": [{"nucleus": "²H of atom 168", "is": "a hydroxyl's H", "neighbours_(and_how_many_O_each_metal_has)": "nearest O at 0.976 and 2.04 Å; its O has Zn at 2.00 Å (4 O), In at 2.18 Å (6 O)", "C_Q_MHz": {"r²SCAN": 0.265, "LAK": 0.264, "HSE06": 0.266}, "η": {"r²SCAN": 0.07, "LAK": 0.07, "HSE06": 0.07}}, {"nucleus": "¹⁷O of atom 164", "is": "a hydroxyl's O", "neighbours_(and_how_many_O_each_metal_has)": "Zn at 2.00 Å (4 O), In at 2.18 Å (6 O); H at 0.976 Å", "from_the_defect_Å": 0.98, "in_the_perfect_film": "Zn at 1.91 Å (4 O), Zn at 1.98 Å (3 O), In at 2.11 Å (6 O)", "moved_from_there_Å": 0.33, "in_the_perfect_film_in_r²SCAN": {"C_Q_MHz": 4.87, "η": 0.62}, "C_Q_MHz": {"r²SCAN": 6.64, "LAK": 6.45, "HSE06": 6.8}, "η": {"r²SCAN": 0.75, "LAK": 0.87, "HSE06": 0.73}}, {"nucleus": "⁶⁷Zn of atom 69", "is": "the most changed metal within 4 Å", "neighbours": "O at 1.91, 1.97, 2.00 and 2.07 Å; nearest metal Ga at 3.11 Å", "from_the_defect_Å": 2.37, "in_the_perfect_film": "O at 1.91, 1.92, 2.02 and 2.12 Å; nearest metal Ga at 3.06 Å", "moved_from_there_Å": 0.2, "in_the_perfect_film_in_r²SCAN": {"C_Q_MHz": 20.9, "η": 0.65}, "C_Q_MHz": {"r²SCAN": -16.1, "LAK": -16.3, "HSE06": -16.8}, "η": {"r²SCAN": 0.61, "LAK": 0.61, "HSE06": 0.6}}], "other_atoms_within_4_Å": {"columns": "the atom (and its neighbours), its distance from the defect in Å, C_Q in MHz in the perfect film in r²SCAN, the same here in r²SCAN, LAK and HSE06, and η here in r²SCAN", "rows": ["O 138 (InGaZn) 2.04 5.74 4.80 4.56 4.96 0.11", "Zn 64 (4 O, was 3 O) 2.43 46.7 -28.6 -29.0 -29.7 0.54", "In 11 (6 O) 2.69 -115 -131 -130 -139 0.90", "O 157 (InGaZn) 2.76 5.03 4.88 4.54 5.08 0.12", "O 148 (In2Ga) 3.12 3.98 4.04 3.71 4.24 0.56", "O 125 (InGaZn) 3.16 5.92 6.03 5.74 6.17 0.43", "O 122 (In2Ga) 3.18 4.36 4.47 4.19 4.68 0.06", "In 18 (5 O, was 4 O) 3.43 349 -341 -337 -360 0.96", "Ga 43 (4 O) 3.46 -21.5 -21.3 -21.4 -22.5 0.11", "In 5 (6 O) 3.50 -238 -271 -268 -284 0.63", "O 117 (InGaZn) 3.55 3.64 3.61 3.43 3.77 0.88", "O 167 (In2Zn) 3.69 6.10 6.24 5.81 6.49 0.30", "O 87 (In3Ga) 3.71 1.01 1.19 1.06 1.29 0.64", "O 83 (InGa2Zn) 3.75 -2.84 2.90 2.65 2.99 0.75", "Ga 46 (4 O) 3.79 -21.2 -19.6 -19.6 -20.5 0.64", "O 93 (InGaZn) 3.87 5.73 5.79 5.34 6.02 0.42", "O 84 (In2GaZn, was In2Ga) 3.89 4.13 3.78 3.57 3.94 0.68", "O 121 (In3Ga) 3.92 2.67 2.13 1.96 2.22 0.47"]}, "run_times": ["r²SCAN ground state, with core levels and field gradients, in VASP, 2 runs (168 to 169 atoms): 468 to 775 s each on 16 vCPUs (AMD EPYC).", "LAK ground state, with core levels and field gradients, in VASP (169 atoms): 685 s on 16 vCPUs (Intel Xeon).", "HSE06 ground state, with core levels and field gradients, in VASP (169 atoms): 4,514 s on 16 vCPUs (AMD EPYC)."]}